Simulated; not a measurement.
{"property": "binding energies and charge levels of a defect pair", "host": "β-Si₃N₄", "formula": "Si3N4", "space_group": "P6_3/m", "defect": "B on a site of Si next to P on a site of Si", "symbol": "B_Si–P_Si", "method": "The defects' values and the gaps are calculated by DFT, and not measured. The main ones are the hybrid HSE06's, with PBE0's and r²SCAN's beside them where those were obtained. The program is the DFT code, a plane-wave PAW code, at 420 eV, with one mean-value k-point in each supercell. In every functional the cell is held at r²SCAN's lattice, and the host's sites and the distances between them are r²SCAN's. At each charge r²SCAN relaxed many starts in the small cell (sites, bonds made or broken, spins and random moves), and the best of those in the main cell. HSE06 then relaxed the best few at the charges that might be stable, with further starts where a carrier might settle on one atom. PBE0, whose gap is wider, relaxed HSE06's lowest states again. Charged cells have Kumagai and Oba's correction (Phys. Rev. B 89, 195205), by our own code, with the static permittivity. Band edges are the perfect crystal's in the same functional, a hybrid's from a coarse mesh plus r²SCAN's change to a fine one, and they aren't shifted to the measured gap. As a check of the size, r²SCAN's lowest structures were relaxed again in the large cell. There is no spin–orbit coupling, dispersion term or vibrational energy. Each run's spin is collinear and fixed. Open shells with no net spin were tried only on dangling bonds in a covalent crystal, or where some moments had turned over by themselves. Holes on separate anions were mostly tried only with parallel spins, so their net spin is undecided.", "known_error": "Against 60 measured levels of pairs, most of them in Si and none a deep one in an oxide, this method's HSE06 missed by 0.09 eV on average and by at most 0.42, so close levels or spins may be in the wrong order, and 14 of the 60 came out metastable or at or beyond a band's edge. Against 18 measured binding energies HSE06 missed by 0.21 eV on average and by at most 0.74, nearly always binding too strongly. Other functionals' values weren't checked against measurements. Levels in wide-gap oxides and nitrides are probably less sure, since they move with the share of exact exchange. The large cell moved about 95% of r²SCAN's levels and bindings by 0.09 eV or less, though it tends to move a layered host's further. Searching 61 defects again, with three times the random moves, found a lower state in HSE06 for 5 of them, by 0.2 to 0.5 eV, and at 7 of 183 stable charges.", "definitions": "The two parts are nearest neighbours of their kinds of site, and an interstitial lies beside its partner or on an atom beside it. A binding energy is the separate parts' energy less the pair's, so it's positive where they attract. At a fixed charge the parts share it in the cheapest way that their counted states allow, which may leave a hole (h⁺) or an electron (e⁻) to the crystal. At a given Fermi level each has its own stable charge, and electrons come and go at that level. A neutral defect is the lowest of its neutral state and its charged ones with their carriers given to the crystal, at the band's edge or self-trapped. Each charge has the lowest sites, shape and spin that were found for it, so a level may join states on unlike sites. Levels are thermodynamic. Stable charges, structures and unlabelled values are HSE06's. A level at or just beyond an edge is of a localised state, and may lie inside the real gap, above all where HSE06's is too narrow. Another functional's values are for the same charges, from its own valence band, and may lie outside its own gap. They're left out where no such state was obtained in it, or its lowest isn't counted. A state isn't counted if a carrier has over 30% of its weight spread on the far half of the atoms, so shallow, hydrogen-like levels are missing, and such a donor or acceptor shows as charged across the gap. Nor is one in which the host breaks down at an extreme charge, by joining its anions with more holes than the parts bring or by further atoms leaving their sites, though most that have a milder charge's shape do count, as do most pairs with v_O at +2. Such states weren't searched in full. A state's energy is its cell's less the perfect cell's, with its electrons exchanged at the valence band's top and no reservoir for its atoms. Its nearest atoms are in Å from its middle. An atom's moment is the spin in its share of the cell, which can be a neighbour's dangling bond's. A small v is a vacancy.", "notes_with_values_in_HSE06_unless_they_name_another_method": ["Some of these results are doubtful; see the notes after them."], "band_gap_eV": {"HSE06": 5.78, "PBE0": 6.54, "r2SCAN": 4.99}, "binding_energies": {"at_fixed_charge": [{"reaction": "B_Si(0) + P_Si(+1) → B_Si–P_Si(+1)", "binding_eV": {"HSE06": 0.21, "PBE0": 0.21, "r2SCAN": 0.23, "r2SCAN_in_the_large_cell": 0.22}}, {"reaction": "B_Si(-1) + P_Si(+1) → B_Si–P_Si(0)", "binding_eV": {"HSE06": 0.71, "PBE0": 0.71, "r2SCAN": 0.71, "r2SCAN_in_the_large_cell": 0.7}}, {"reaction": "B_Si(-1) + P_Si(-1) → B_Si–P_Si(-2)", "binding_eV": {"HSE06": -0.11, "PBE0": -0.11, "r2SCAN": -0.1, "r2SCAN_in_the_large_cell": -0.11}}, {"reaction": "B_Si(-1) + P_Si(-3) → B_Si–P_Si(-4)", "binding_eV": {"HSE06": -1.34, "PBE0": -1.35, "r2SCAN": -1.39, "r2SCAN_in_the_large_cell": -1.36}}], "by_fermi_level_in_HSE06": [{"fermi_level": "the valence band's top", "reaction": "B_Si(0) + P_Si(+1) → B_Si–P_Si(+1)", "binding_eV": {"HSE06": 0.21}}, {"fermi_level": "mid-gap", "reaction": "B_Si(-1) + P_Si(+1) → B_Si–P_Si(0)", "binding_eV": {"HSE06": 0.71}}, {"fermi_level": "the conduction band's bottom", "reaction": "B_Si(-1) + P_Si(-3) → B_Si–P_Si(-4)", "binding_eV": {"HSE06": -1.34}}], "between_neutral_defects_in_HSE06": {"binding_eV": {"HSE06": 4.63}, "with_their_carriers_in_the_crystal": []}, "further_apart_in_r2SCAN": {"charge": 0, "about": "Some pairings beyond nearest neighbours, on the nearest pair's kinds of site, each relaxed once at its spin, with no search. A negative energy means that it's bound more strongly.", "pairings": [{"sites_apart_Å": 3.89, "energy_above_the_nearest_pair_eV": {"r2SCAN": 0.21}}]}}, "stable_charges_in_HSE06": [1, 0, -2, -4], "charge_transition_levels": [{"transition": "(+1/0)", "above_valence_band_eV": {"HSE06": 0.31, "PBE0": 0.68, "r2SCAN": -0.14, "r2SCAN_in_the_large_cell": -0.16}, "below_conduction_band_in_HSE06_eV": 5.47}, {"transition": "(0/-2)", "above_valence_band_eV": {"HSE06": 4.43, "PBE0": 4.81, "r2SCAN": 3.75, "r2SCAN_in_the_large_cell": 3.75}, "below_conduction_band_in_HSE06_eV": 1.35}, {"transition": "(-2/-4)", "above_valence_band_eV": {"HSE06": 5.6, "PBE0": 6.0, "r2SCAN": 4.96, "r2SCAN_in_the_large_cell": 4.96}, "below_conduction_band_in_HSE06_eV": 0.17}], "levels_of_metastable_charges_between": [{"transition": "(0/-1)", "above_valence_band_eV": {"HSE06": 5.03, "r2SCAN": 4.31}, "below_conduction_band_in_HSE06_eV": 0.75}, {"transition": "(-1/-2)", "above_valence_band_eV": {"HSE06": 3.82, "r2SCAN": 3.19}, "below_conduction_band_in_HSE06_eV": 1.95}, {"transition": "(-2/-3)", "above_valence_band_eV": {"HSE06": 5.63, "PBE0": 6.02, "r2SCAN": 4.91, "r2SCAN_in_the_large_cell": 4.91}, "below_conduction_band_in_HSE06_eV": 0.14}, {"transition": "(-3/-4)", "above_valence_band_eV": {"HSE06": 5.58, "PBE0": 5.97, "r2SCAN": 5.02, "r2SCAN_in_the_large_cell": 5.01}, "below_conduction_band_in_HSE06_eV": 0.2}], "parts_alone": {"B_Si": {"stable_charges_in_HSE06": [0, -1], "charge_transition_levels": [{"transition": "(0/-1)", "above_valence_band_eV": {"HSE06": 0.81, "PBE0": 1.18, "r2SCAN": 0.34, "r2SCAN_in_the_large_cell": 0.33}, "below_conduction_band_in_HSE06_eV": 4.97}]}, "P_Si": {"stable_charges_in_HSE06": [1, -1, -3], "charge_transition_levels": [{"transition": "(+1/-1)", "above_valence_band_eV": {"HSE06": 4.02, "PBE0": 4.4, "r2SCAN": 3.34, "r2SCAN_in_the_large_cell": 3.34}, "below_conduction_band_in_HSE06_eV": 1.76}, {"transition": "(-1/-3)", "above_valence_band_eV": {"HSE06": 4.99, "PBE0": 5.38, "r2SCAN": 4.32, "r2SCAN_in_the_large_cell": 4.34}, "below_conduction_band_in_HSE06_eV": 0.79}], "levels_of_metastable_charges_between": [{"transition": "(+1/0)", "above_valence_band_eV": {"HSE06": 4.73, "r2SCAN": 4.01}, "below_conduction_band_in_HSE06_eV": 1.05}, {"transition": "(0/-1)", "above_valence_band_eV": {"HSE06": 3.31, "r2SCAN": 2.67}, "below_conduction_band_in_HSE06_eV": 2.47}, {"transition": "(-1/-2)", "above_valence_band_eV": {"HSE06": 5.28, "PBE0": 5.67, "r2SCAN": 4.54, "r2SCAN_in_the_large_cell": 4.56}, "below_conduction_band_in_HSE06_eV": 0.49}, {"transition": "(-2/-3)", "above_valence_band_eV": {"HSE06": 4.7, "PBE0": 5.08, "r2SCAN": 4.1, "r2SCAN_in_the_large_cell": 4.12}, "below_conduction_band_in_HSE06_eV": 1.08}]}}, "states": [{"method": "HSE06", "charge": 1, "stable_for_fermi_levels_eV": [0.0, 0.31], "net_spin_μB": 1, "structure": "One B lies on a 4-fold site of Si, with 4 N at 1.56 to 1.71 Å. One P lies on a 4-fold site of Si, with 4 N at 1.65 to 1.67 Å. Those two atoms are 2.94 Å apart. Its largest moments, in μB, are 0.72 on N.", "energy_eV": {"HSE06": 363.492}, "of_which_Kumagai_Oba_correction_eV": 0.137, "nearest_atoms": ["B 0.05 -1.28 0.72", "P -0.05 1.28 -0.72", "N 0.12 -0.44 2.03", "N -1.17 -2.26 0.69", "N -0.86 1.78 0.63", "N 0.11 -0.36 -0.65", "N 1.47 1.97 -0.75", "N -0.85 1.74 -2.11", "N 1.44 -2.27 0.68"], "next_state_found": {"method": "HSE06", "higher_by_eV": {"HSE06": 0.09}, "net_spin_μB": 1, "structure": "One B lies on a 4-fold site of Si, with 4 N at 1.55 to 1.68 Å. One P lies on a 4-fold site of Si, with 4 N at 1.65 to 1.68 Å. Those two atoms are 2.83 Å apart. Its largest moments, in μB, are 0.73 on N."}}, {"method": "HSE06", "charge": 0, "stable_for_fermi_levels_eV": [0.31, 4.43], "net_spin_μB": 0, "structure": "One B lies on a 4-fold site of Si, with 4 N at 1.56 to 1.75 Å. One P lies on a 4-fold site of Si, with 4 N at 1.63 to 1.68 Å. Those two atoms are 2.87 Å apart.", "energy_eV": {"HSE06": 363.8}, "of_which_Kumagai_Oba_correction_eV": 0, "nearest_atoms": ["B 0.00 -0.03 1.43", "P 0.00 0.03 -1.43", "N 1.28 -0.93 1.40", "N -1.30 -0.93 1.41", "N -0.02 0.91 2.73", "N -0.03 0.90 -0.05", "N 1.32 -0.96 -1.50", "N -1.34 -0.95 -1.49", "N -0.02 0.94 -2.85"], "next_state_found": {"method": "HSE06", "higher_by_eV": {"HSE06": 0.08}, "net_spin_μB": 0, "structure": "One B lies on a 4-fold site of Si, with 4 N at 1.58 to 1.74 Å. One P lies on a 4-fold site of Si, with 4 N at 1.63 to 1.69 Å. Those two atoms are 2.95 Å apart."}}, {"method": "HSE06", "charge": -1, "stable_for_fermi_levels_eV": null, "net_spin_μB": 1, "structure": "One B lies on a 4-fold site of Si, with 4 N at 1.59 to 1.61 Å. One P lies on a 4-fold site of Si, with 4 N at 1.67 to 1.78 Å. Those two atoms are 3.04 Å apart. Its largest moments, in μB, are 0.35 on P and 0.10 on N.", "energy_eV": {"HSE06": 368.825}, "of_which_Kumagai_Oba_correction_eV": 0.26}, {"method": "HSE06", "charge": -2, "stable_for_fermi_levels_eV": [4.43, 5.6], "net_spin_μB": 0, "structure": "One P lies between the sites, with 3 N at 1.70 to 1.81 Å. One B lies on a 4-fold site of Si, with 4 N at 1.58 to 1.62 Å. A 4-fold site of Si is empty, 1.43 Å from the P and 3.11 Å from the B. Those two atoms are 2.75 Å apart.", "energy_eV": {"HSE06": 372.65}, "of_which_Kumagai_Oba_correction_eV": 0.933, "nearest_atoms": ["P -0.11 0.92 0.45", "B -1.08 -1.24 -0.95", "N -1.22 -2.81 -0.94", "N -0.29 -0.76 -2.28", "N -0.31 -0.77 0.39", "N -2.55 -0.57 -0.96", "N 0.92 1.30 1.89", "N 0.95 1.32 -0.90", "N 2.65 -0.77 0.52"], "next_state_found": {"method": "HSE06", "higher_by_eV": {"HSE06": 0.03}, "net_spin_μB": 0, "structure": "One P lies between the sites, with 3 N at 1.73 to 1.78 Å. One B lies on a 4-fold site of Si, with 4 N at 1.59 to 1.63 Å. A 4-fold site of Si is empty, 1.43 Å from the P and 3.10 Å from the B. Those two atoms are 2.66 Å apart."}}, {"method": "HSE06", "charge": -3, "stable_for_fermi_levels_eV": null, "net_spin_μB": 1, "structure": "One P lies between the sites, with 2 N at 1.70 to 1.77 Å. One B lies on a 4-fold site of Si, with 4 N at 1.55 to 1.63 Å. A 4-fold site of Si is empty, 1.72 Å from the P and 3.19 Å from the B. Those two atoms are 2.60 Å apart. Its largest moments, in μB, are 0.63 on P.", "energy_eV": {"HSE06": 378.283}, "of_which_Kumagai_Oba_correction_eV": 2.003}, {"method": "HSE06", "charge": -4, "stable_for_fermi_levels_eV": [5.6, 5.78], "net_spin_μB": 0, "structure": "One P lies between the sites, with 2 N at 1.75 to 1.87 Å. One B lies on a 4-fold site of Si, with 4 N at 1.52 to 1.64 Å. A 4-fold site of Si is empty, 1.80 Å from the P and 3.19 Å from the B. Those two atoms are 2.67 Å apart. Of the host's other atoms, these have drawn together: N–Si from 3.11 to 1.98 Å.", "energy_eV": {"HSE06": 383.86}, "of_which_Kumagai_Oba_correction_eV": 3.405, "nearest_atoms": ["P -0.33 0.97 0.34", "B -1.00 -1.29 -0.91", "N -0.31 -0.78 0.35", "N -1.12 -2.86 -0.92", "N -2.50 -0.69 -0.93", "N -0.17 -0.78 -2.23", "N 1.08 1.33 -0.83", "N 2.79 -0.81 0.61", "N 1.96 1.56 2.32"]}, {"method": "HSE06", "charge": -5, "stable_for_fermi_levels_eV": null, "net_spin_μB": 1, "structure": "One P lies between the sites, with 1 N at 1.76 Å and 1 Si at 2.32 Å. One B lies on a 4-fold site of Si, with 4 N at 1.55 to 1.65 Å. A 4-fold site of Si is empty, 2.26 Å from the P and 3.21 Å from the B. Those two atoms are 2.68 Å apart. Its largest moments, in μB, are 0.62 on P.", "energy_eV": {"HSE06": 390.355}, "of_which_Kumagai_Oba_correction_eV": 5.327}, {"method": "HSE06", "charge": -6, "stable_for_fermi_levels_eV": null, "net_spin_μB": 0, "structure": "One P lies between the sites, with 1 N at 1.82 Å and 2 Si at 2.24 to 2.35 Å. One B lies on a 4-fold site of Si, with 4 N at 1.50 to 1.66 Å. A 4-fold site of Si is empty, 2.31 Å from the P and 3.20 Å from the B. Those two atoms are 2.70 Å apart.", "energy_eV": {"HSE06": 396.256}, "of_which_Kumagai_Oba_correction_eV": 7.57}], "search": {"charges_tried": [-6, -5, -4, -3, -2, -1, 0, 1, 2], "r2SCAN_relaxations_in_the_small_cell": 489, "r2SCAN_relaxations_in_the_main_cell": 70, "HSE06_relaxations": 29}, "host_crystal": {"lattice": "relaxed in r²SCAN", "primitive_cell_Å": ["0.0000 0.0000 -2.9056", "3.8027 -6.5865 0.0000", "-7.6055 0.0000 0.0000"], "atoms_Å": ["Si -4.0126 -3.9121 -2.1792", "Si 0.2099 -2.6744 -0.7264", "Si 1.3817 -5.4311 -0.7264", "Si -5.1844 -1.1554 -2.1792", "Si -2.2112 -1.5190 -2.1792", "Si -1.5916 -5.0676 -0.7264", "N -3.8027 -2.1955 -2.1792", "N 0.0000 -4.3910 -0.7264", "N -2.4278 -4.6168 -2.1792", "N -1.3750 -1.9697 -0.7264", "N -4.8211 -4.4109 -0.7264", "N 1.0184 -2.1756 -2.1792", "N 1.4094 -6.3806 -2.1792", "N -5.2121 -0.2059 -0.7264"], "static_permittivity_in_r2SCAN_xx_yy_zz": [7.7, 7.7, 7.7], "supercells": {"small": {"atoms": 84, "nearest_image_Å": 9.6}, "main": {"atoms": 168, "nearest_image_Å": 13.2, "matrix": [[0, 2, 1], [0, 1, -1], [-4, -1, 0]], "k_point": [0.105, -0.188, -0.292]}, "large": {"atoms": 336, "nearest_image_Å": 16.3}}}, "notes_on_the_results": {"notes_with_values_in_HSE06_unless_they_name_another_method": ["B_Si–P_Si(-4) has more electrons than such parts usually hold, near the conduction band, so some may be the host's own.", "B_Si–P_Si(-4) has a charge correction of 3.4 eV, so its energy is less sure.", "P_Si(-3) has more electrons than such parts usually hold, near the conduction band, so some may be the host's own."]}, "run_times": ["search of many r²SCAN relaxations, four at a time, in the small cell, 13 runs (84 atoms): 546 to 1,236 s each on 16 vCPUs (AMD EPYC).", "r²SCAN relaxation, in the main cell, 72 runs: 39 to 400 s each on 8 vCPUs (AMD EPYC, Intel Xeon).", "HSE06 band edges, in the primitive cell (14 atoms): 13 s on 32 vCPUs (AMD EPYC).", "r²SCAN band edges, in the primitive cell, 2 runs (14 atoms): 4 to 16 s each on 32 vCPUs (AMD EPYC).", "HSE06 relaxation, in the main cell, 30 runs: 5 to 16 s each on one H100.", "r²SCAN relaxation, in the large cell: 35 s on 32 vCPUs (AMD EPYC).", "r²SCAN relaxation, in the large cell, 5 runs: 5 to 8 s each on one H100.", "PBE0 relaxation, in the main cell, 6 runs: 5 to 10 s each on one H100.", "PBE0 band edges, in the primitive cell (14 atoms): 11 s on 32 vCPUs (AMD EPYC)."]}